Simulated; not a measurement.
{"formula": "FeTi(PO4)2", "space_group": "P1", "property": "effective masses", "method": {"name": "r²SCAN+U without spin–orbit coupling or phonons, as the bare bands' conductivity masses, averaged over each edge's carriers at 300 K", "program": "The DFT code and BoltzTraP2 26.3.1"}, "notes": ["A carrier's mass is the harmonic mean over directions.", "The distance to the next band is the least at one k-point, among the states within 0.1 eV of the edge.", "The moments are held in their order, which a real crystal may have lost at 300 K. Another order, even of nearly the same energy, can halve or double a heavy mass.", "Values are capped at 50 mₑ. A heavier mass is only rough, and the interpolation's noise can make it far too light.", "These masses can depend strongly on the U, and with the same U two codes differed by a quarter in one of our tests. Real carriers in such a crystal may hop as small polarons, which are left out.", "The remaining notes are on the crystal's structure and ground state.", "In our tests on oxides, the gap in r²SCAN with a U missed measured ones by 0.5 eV on average, and was about as often too wide as too narrow.", "r²SCAN+U can choose the wrong magnetic order, or give one to a crystal that really has none.", "With a U, an order of the d orbitals can distort a crystal far more than it really does."], "caution": "Some of these results are doubtful; see the notes after them.", "structure": {"cell": {"a": 8.417, "b": 8.503, "c": 8.504, "alpha": 60.89, "beta": 61.22, "gamma": 61.18}, "sites": [["Fe", "1a", 0, 0, 0], ["Fe", "1a", 0.1384, 0.1376, 0.141], ["Fe", "1a", 0.4967, 0.4968, 0.497], ["Ti", "1a", 0.3497, 0.3487, 0.3492], ["Ti", "1a", 0.6394, 0.6409, 0.6428], ["Ti", "1a", 0.8539, 0.8535, 0.8535], ["P", "1a", 0.0409, 0.7401, 0.459], ["P", "1a", 0.2412, 0.5411, 0.9489], ["P", "1a", 0.455, 0.04, 0.7404], ["P", "1a", 0.5419, 0.9485, 0.2426], ["P", "1a", 0.7401, 0.456, 0.0422], ["P", "1a", 0.9451, 0.2434, 0.5411], ["O", "1a", 0.0373, 0.8978, 0.2709], ["O", "1a", 0.0811, 0.7373, 0.941], ["O", "1a", 0.1118, 0.309, 0.4912], ["O", "1a", 0.1818, 0.3898, 0.9739], ["O", "1a", 0.239, 0.5818, 0.4427], ["O", "1a", 0.2631, 0.0394, 0.8955], ["O", "1a", 0.3059, 0.4916, 0.1149], ["O", "1a", 0.3911, 0.9713, 0.1819], ["O", "1a", 0.4021, 0.5736, 0.7535], ["O", "1a", 0.4405, 0.2347, 0.5798], ["O", "1a", 0.4893, 0.1152, 0.3063], ["O", "1a", 0.5188, 0.8849, 0.6592], ["O", "1a", 0.5711, 0.7548, 0.4057], ["O", "1a", 0.5798, 0.4393, 0.2375], ["O", "1a", 0.6157, 0.9985, 0.8077], ["O", "1a", 0.658, 0.5162, 0.8872], ["O", "1a", 0.7393, 0.9426, 0.0831], ["O", "1a", 0.7481, 0.4047, 0.5715], ["O", "1a", 0.8031, 0.6196, 0.999], ["O", "1a", 0.8872, 0.6544, 0.5219], ["O", "1a", 0.8969, 0.2665, 0.0446], ["O", "1a", 0.9399, 0.0824, 0.7365], ["O", "1a", 0.9692, 0.185, 0.3904], ["O", "1a", 0.9976, 0.8044, 0.6209]], "relaxed_in": "r²SCAN+U (U = 2.5 eV on Fe and 1.4 eV on Ti)", "starting_structure": "a calculated one from the Materials Project"}, "values": {"electron_mass_mₑ": "over 50", "electron_masses_by_direction_mₑ": {"at 5° from [111]": 28, "at 2° from [1−10]": "over 50", "at 15° from the normal to the ab plane": "over 50"}, "electron_density_of_states_mass_mₑ": 15, "effective_density_of_conduction_states_at_300_K_per_cm3": 1.5e+21, "distance_to_the_next_conduction_band_of_its_spin_eV": 0.0, "hole_mass_mₑ": "over 50", "hole_masses_by_direction_mₑ": {"at 8° from [10−1]": "over 50", "at 21° from the normal to the ac plane": "over 50", "at 2° from [111]": "over 50"}, "hole_density_of_states_mass_mₑ": 19, "effective_density_of_valence_states_at_300_K_per_cm3": 2e+21, "distance_to_the_next_valence_band_of_its_spin_eV": 1.32}, "ground_state": {"method": "r²SCAN+U", "program": "dft", "energy_above_hull_meV_per_atom": 19, "magnetic_order": "antiferromagnetic"}, "notes_on_the_results": {"notes": ["Electrons: 28.0 mₑ at 5° from [111], 79 at 2° from [1−10] and 97 at 15° from the normal to the ab plane, with a harmonic mean of 51. Their density-of-states mass, with all bands and valleys, is 15.2 mₑ. At the edge's own wavevector, the next band of its spin lies 0.07 eV higher. Among the states within 0.1 eV of the edge, that vertical distance falls to zero.", "Holes: 640 mₑ at 8° from [10−1], 1200 at 21° from the normal to the ac plane and 12000 at 2° from [111], with a harmonic mean of 1200. Their density-of-states mass, with all bands and valleys, is 18.6 mₑ. At the edge's own wavevector, the next band of its spin lies 1.33 eV lower. Among the states within 0.1 eV of the edge, that vertical distance falls to about 1.32 eV.", "The gap of these bands, 0.51 eV, is well under HSE06's, 0.98, but HSE06 can overstate the gaps of such compounds, so either may be the nearer.", "The real crystal may be a metal, without these band edges.", "The magnetic cell is twice as large as the crystal's primitive cell. That folds the bands, so the next band can be the same one, brought from another wavevector.", "The interpolation failed our checks on a uniform k-mesh of 75 points, so these masses are from one of 196, with any finer points near the band edges.", "A check of the slopes at some points suggests that the interpolation makes the electrons about 10% too heavy.", "The remaining notes are on the crystal's structure and ground state.", "The crystal's structure is within 0.1 Å of space group R3.", "The crystal's relaxation began in space group R3 with 36 atoms in the primitive cell, and didn't keep that symmetry."], "on_the_method": {"known_error": "We have no test on magnets or on bands as narrow as its electrons' and holes', whose masses depend strongly on the functional and the U, and whose real carriers often hop as small polarons."}}, "run_times": {"this_property": ["r²SCAN+U single point with band energies, 8 runs (72 atoms, 72 k-points, spin-polarised): from 5.0 min (bands at 38 k-points) to 20 min (bands at 320 k-points) on 16 vCPUs (AMD EPYC), summing to 1.9 h.", "BoltzTraP2, band interpolation and Boltzmann transport, 2 runs (72 atoms, 28 bands): 4 s (72 irreducible k-points) and 5 s (307 irreducible k-points) on 4 vCPUs (Intel Xeon).", "Together these used 30 vCPU-hours."]}}